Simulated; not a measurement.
{"formula": "KBrF4", "space_group": "I4/mcm", "property": "effective masses", "method": {"name": "r²SCAN without spin–orbit coupling or phonons, as the bare bands' conductivity masses, averaged over each edge's carriers at 300 K", "program": "The DFT code and BoltzTraP2 26.3.1", "known_error": "We have no test on bands as narrow as its holes', whose masses depend strongly on the functional, and whose real carriers often hop as small polarons, while in our tests the electrons' masses of 12 semiconductors were 8% off HSE06's."}, "notes": ["A carrier's mass is the harmonic mean over directions.", "The distance to the next band is the least at one k-point, among the states within 0.1 eV of the edge.", "Spin–orbit coupling splits a degenerate valence top, and can make the holes' density-of-states mass lighter.", "Values are capped at 50 mₑ. A heavier mass is only rough, and the interpolation's noise can make it far too light.", "Coordinates of k are in the reciprocal axes of the conventional cell.", "The remaining notes are on the crystal's structure and ground state.", "The gap of a halide in r²SCAN is typically 25 to 35% too narrow, by our tests."], "caution": "The crystal's structure or ground state is in some doubt; see the notes after the results.", "values": {"electron_mass_mₑ": 1.5, "electron_masses_by_direction_mₑ": {"in the ab plane": 1.5, "along c": 1.5}, "electron_density_of_states_mass_mₑ": 1.4, "effective_density_of_conduction_states_at_300_K_per_cm3": 4.1e+19, "conduction_bottom_at": "zone-boundary point k = (0, 0, 1)", "distance_to_the_next_conduction_band_eV": 0.35, "hole_mass_mₑ": "over 50", "hole_masses_by_direction_mₑ": {"in the ab plane": "over 50", "along c": "over 50"}, "hole_density_of_states_mass_mₑ": 48, "effective_density_of_valence_states_at_300_K_per_cm3": 8.4e+21, "valence_top_at": "Γ", "distance_to_the_next_valence_band_eV": 0.0}, "structure": {"cell": {"a": 6.17, "c": 11.058}, "sites": [["K", "4a", 0, 0, 0.25], ["Br", "4d", 0, 0.5, 0], ["F", "16l", 0.1551, 0.6551, 0.1226]], "relaxed_in": "r²SCAN", "starting_structure": "a measured one from the Crystallography Open Database"}, "ground_state": {"method": "r²SCAN", "program": "dft", "energy_above_hull_meV_per_atom": 0, "magnetic_order": "none"}, "notes_on_the_results": {"notes": ["Holes, whose edge lies at Γ: 130 mₑ in the ab plane and 71 along c, with a harmonic mean of 100. Their density-of-states mass, with all bands and valleys, is 48.1 mₑ. Two bands meet at the edge.", "The remaining notes are on the crystal's structure and ground state.", "Learned potentials relaxed some other structures of this formula and put them higher, and DFT didn't calculate them, so one may still be lower."]}, "run_times": {"this_property": ["r²SCAN single point with band energies, 3 runs (12 atoms, 75 k-points): from 6 s (bands at 1 k-point) to 9 s (bands at 25 k-points) on 4 vCPUs (AMD EPYC), summing to 23 s.", "r²SCAN single point with band energies, 3 runs (12 atoms, 75 k-points): from 7 s (bands at 114 k-points) to 10 s (bands at 320 k-points) on 16 vCPUs (AMD EPYC), summing to 26 s.", "BoltzTraP2, band interpolation and Boltzmann transport (12 atoms, 5 bands, 129 irreducible k-points): 5 s on 4 vCPUs (AMD EPYC).", "Together these used 8.8 vCPU-minutes."]}}